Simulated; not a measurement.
{"formula": "Zr5Ir", "space_group": "C2/m", "property": "electric field gradients and quadrupole couplings", "method": {"name": "r²SCAN", "program": "dft", "known_error": "These runs use's own PAW data, which differ from the ground state's."}, "notes": ["The gradients are for atoms at rest. Vzz is the tensor's principal value of largest size. A coupling is the size of eQVzz/h, for the isotope's tabulated quadrupole moment Q (Stone, IAEA, INDC(NDS)-0833, 2021). A site's number counts its element's sites in the structure's order.", "Spin–orbit coupling is left out, which can move the gradients at and beside Ir. In our tests it moved some heavy elements' by next to nothing, and Bi's in Bi₂Se₃ by over half."], "caution": "Some of these results are doubtful; see the notes after them.", "structure": {"cell": {"a": 10.978, "b": 3.367, "c": 7.326, "beta": 109.82}, "sites": [["Zr", "2a", 0, 0, 0], ["Zr", "4i", 0.3311, 0, 0.1856], ["Zr", "4i", 0.3537, 0, 0.6448], ["Ir", "2c", 0, 0, 0.5]], "relaxed_in": "r²SCAN", "starting_structure": "a calculated one from the Alexandria database"}, "values": {"sites": {"Zr1": {"Vzz_1e21_V_per_m2": 6.19, "asymmetry": 0.14, "isotope": "91Zr", "quadrupole_coupling_size_MHz": 26.3, "highest_NQR_line_MHz": 7.87}, "Zr2": {"Vzz_1e21_V_per_m2": -3.22, "asymmetry": 0.97, "isotope": "91Zr", "quadrupole_coupling_size_MHz": 13.7, "highest_NQR_line_MHz": 3.65}, "Zr3": {"Vzz_1e21_V_per_m2": 6.71, "asymmetry": 0.11, "isotope": "91Zr", "quadrupole_coupling_size_MHz": 28.5, "highest_NQR_line_MHz": 8.54}, "Ir": {"Vzz_1e21_V_per_m2": -13.2, "asymmetry": 0.43, "Vzz_axis": "at 88° to its shortest bond (to Zr)", "isotope": "191Ir", "quadrupole_coupling_size_MHz": 259, "highest_NQR_line_MHz": 134}}}, "ground_state": {"method": "r²SCAN", "program": "dft", "energy_above_hull_meV_per_atom": 75, "magnetic_order": "none"}, "notes_on_the_results": {"notes": ["By Löwdin's projections in the DFT code, Ir's d orbitals hold 8.00 electrons, and dxy + dx²−y² − (dxz + dyz)/2 − dz² is +0.02, with z along the axis of Vzz. These counts move charge from anions to cations, so they compare only between sites with like neighbours, and to about 0.03 electron. A positive imbalance makes Vzz more positive, but uneven p orbitals, which aren't counted, often outweigh it.", "The gradient at Ir is less sure than the known error says.", "At Zr1, Zr2 and Zr3, a coarser mesh of k-points may change the gradient by up to a quarter, or by 0.04 × 10²¹ V/m² where it is small.", "Where the asymmetry is near 1, Vzz's sign and axis say little."]}, "run_times": {"this_property": ["r²SCAN single point with electric field gradients (6 atoms, 3,240 k-points): 82 s on 4 vCPUs (Intel Xeon).", "r²SCAN single point with electric field gradients on a coarser k-mesh as a check (6 atoms, 1,617 k-points): 84 s on 4 vCPUs (Intel Xeon).", "r²SCAN single point (6 atoms, 800 k-points): 30 s on 4 vCPUs (AMD EPYC).", "Together these used 13 vCPU-minutes."]}}